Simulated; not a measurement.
{"formula": "YAuGe", "space_group": "P6_3mc", "property": "phonon-limited electrical resistivity", "method": {"name": "An attempt at harmonic phonons and their coupling to the electrons by linear response in PBEsol, with spin–orbit coupling, and then at the Boltzmann equation, whose result our own script scales to the converged plasma energy", "program": "dft"}, "notes": ["The DFT code relaxed the crystal again in PBEsol, where its volume is 3.0% smaller and its cell's proportions change by 3%. Linear response gave its harmonic phonons and their coupling to the electrons, with spin–orbit coupling, on a mesh that stands for a supercell 13 Å wide. The electrons' smearing of 0.4 eV, with which the phonons were calculated, can hide a weak charge-density wave. For the sums over the Fermi surface, the phonons and their coupling were interpolated onto a much denser mesh.", "The second relaxation has no spin–orbit coupling.", "It's in PBEsol since we don't run r²SCAN's linear response with spin–orbit coupling."], "caution": "Some of these results are doubtful; see the notes after them.", "structure": {"cell": {"a": 4.422, "c": 7.414}, "sites": [["Y", "2a", 0, 0, 0], ["Au", "2b", "1/3", "2/3", 0.2163], ["Ge", "2b", "1/3", "2/3", 0.7914]], "relaxed_in": "r²SCAN", "starting_structure": "a measured one from the Crystallography Open Database"}, "values": {"resistivity_300K_microohm_cm": null}, "ground_state": {"method": "r²SCAN", "program": "dft", "energy_above_hull_meV_per_atom": 0, "magnetic_order": "none"}, "notes_on_the_results": {"notes": ["No value is given. It is a semimetal or a poor metal, with a plasma energy of 1.3 eV in PBEsol, whose few carriers depend too much on the functional and the mesh.", "The run's numbers follow all the same. They may be far off.", "By the Boltzmann equation, phonons give a perfect crystal 82.4 μΩ cm at 300 K, as the inverse of its mean conductivity. It is 65.2 in the plane of a and b, and 174 along c.", "Carriers, in PBEsol: a plasma energy of 1.28 eV, 0.19 states per eV per atom at the Fermi level, and a root mean square speed of 0.26 × 10⁶ m/s. The plasma energy is a root mean square over directions. It is 1.42 in the plane of a and b, and 0.939 along c.", "Scattering: λ = 0.22, and λ_tr = 0.26 with each collision counted by how much it turns the current. Half of λ_tr comes from phonons under 10.1 meV. The lifetime, by Drude's formula, is 36.5 fs.", "In μΩ cm, the resistivity is 1207 λ_tr over the square of the plasma energy in eV, times 0.98 for how fully 300 K excites the phonons, and times 0.44 for the rest: the current favours the states that scatter least, and the bands change within kT of the Fermi level. With only the temperature and the phonons' excitation changed, as in Ziman's formula, it rises by 0.347% per K at 300 K, and falls to 16.7 μΩ cm at 77 K, where that formula errs high. Half of the resistivity at 77 K comes from phonons under 9.6 meV.", "The mean free path, weighted by the current, is 44.3 nm. A square wire 8 nm wide along the best of three directions at right angles would have 244 μΩ cm, if its walls scatter every electron diffusely. Wires in other directions may differ: in our two tests on cubic metals, they gave up to 7% more in NiAl, and about twice as much in ReO₃.", "By Drude's formula, the resistivity is scaled from the plasma energy on the Fermi surface's mesh to the converged one. The mean free path isn't scaled, and its change with the mesh isn't given. With an eighth of the points on the mesh for the Fermi surface, the resistivity comes out 7% lower, and changes by up to 9% along single directions, and the wire's differs by 1%. That is usually mostly the coarser mesh's own error, and no error bar. The full mesh's density of states is within 3% of the converged one. The phonons' own mesh wasn't refined. At q = (0.5, 0, 0) and q = (0.5, 0, 0.5) in the reciprocal axes of the cell that is given, where a distortion would double the primitive cell, the phonons are merely interpolated, so an instability there could be missed.", "The remaining notes are on the crystal's structure and ground state.", "Learned potentials relaxed some other structures of this formula and put them higher, and DFT didn't calculate them, so one may still be lower.", "Spin–orbit coupling takes the ground state's density of states at the Fermi level from 0.13 to 0.10 per eV per atom."], "on_the_method": {"known_error": "In our tests on 16 heavy metals it gave 0.6 to 1.3 times the measured resistivities, and typically 0.85 times. Those runs had passed the checks that this one failed."}}, "run_times": {"this_property": ["PBEsol single point, 2 runs (6 atoms): 5 s (75 k-points) and 10 s (847 k-points) on 4 vCPUs (AMD EPYC).", "PBEsol relaxation (6 atoms, 405 k-points, 6 steps): 16 s on 4 vCPUs (AMD EPYC).", "PBEsol+SOC DFPT electron–phonon coupling with its ground state, Boltzmann resistivity and Eliashberg equations (6 atoms, 486 k-points, 18-point q-mesh, 3,888-point fine k- and q-mesh): 40 min on 60 vCPUs (Intel Xeon).", "Together these used 40 vCPU-hours."]}}